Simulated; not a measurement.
{"formula": "Mg2ZrZn6", "space_group": "P6/mmm", "property": "orbital make-up of the electronic states", "method": {"name": "r²SCAN, with Löwdin's projections of the states", "program": "our DFT code", "known_error": "In our tests on 61 crystals, our DFT code and VASP agreed within 0.05 eV on a centre and 1 point on a share nine times in ten, but another choice of orbitals often changes a share by 10 to 60% of itself, and typically moves a centre by 0.1 eV, or by 0.3 for an early metal's d and 0.7 for a metal's p."}, "notes": ["Our DFT code projects the states on free atoms' orbitals, made orthogonal by Löwdin's method, and our own script averages over energy, so counts and shares are approximate.", "A shell's centre is the mean energy of the middle 80% of its filled states, over all its element's atoms, and its marks are the means around their 10% and 90% points. Its count includes its share of the bonds, so a formally empty shell has one too.", "In our tests against measurement (in arXiv:1505.05245 and arXiv:2007.11150), r²SCAN put the d states of Zn and Cd 1.6 to 3.2 eV too high.", "Energies are from the Fermi level, and states are counted down to −17 eV. A shell may have gaps between its marks, so its centre is a mean and needn't be a level. Weight in a distant band can pull a mark far out, and the centre too.", "Densities of states are of both spins, and are converged to about 5%, except beside narrow peaks and in dips. Those at the Fermi level are averaged over about 0.1 eV, so beside a steep edge they take in its tail."], "caution": "Some of these results are doubtful; see the notes after them.", "values": {"filled_shells": {"Zr 4d": {"electrons_per_atom": 3.8, "centre_eV": -1.76, "lower_mark_eV": -5.5, "upper_mark_eV": -0.2}, "Zn 3d": {"electrons_per_atom": 10.0, "centre_eV": -7.53, "lower_mark_eV": -8.0, "upper_mark_eV": -7.1}}, "states_at_the_fermi_level_per_eV_per_atom": 0.48, "mean_states_per_eV_per_atom_in_ranges_from_the_fermi_level": {"−1.5 to 0 eV": 0.41, "−0.3 to 0 eV": 0.48, "0 to 0.3 eV": 0.43, "0 to 1.5 eV": 0.32}, "shares_at_the_fermi_level_percent": {"Zr 4d": 44, "Zn 3d": 2, "the rest": 54}, "states_at_the_fermi_level_per_eV_per_atom_of_its_element": {"Zr 4d": 1.89, "Zn 3d": 0.013}}, "structure": {"cell": {"a": 7.616, "c": 2.98}, "sites": [["Mg", "2c", "1/3", "2/3", 0], ["Zr", "1a", 0, 0, 0], ["Zn", "6k", 0.3343, 0, 0.5]], "relaxed_in": "r²SCAN", "starting_structure": "a calculated one from the Alexandria database"}, "ground_state": {"method": "r²SCAN", "program": "our DFT code", "energy_above_hull_meV_per_atom": 83, "magnetic_order": "none"}, "notes_on_the_results": {"notes": ["Within 1.5 eV of the Fermi level the density of states, per eV and atom and averaged over about 0.1 eV, is highest (0.50) at −0.05 eV. Within 1.5 eV of the Fermi level it is lowest (0.24) at +0.70 eV.", "The rest of the states lies in shells that aren't named, such as most elements' outer s, or in no orbital, as between the atoms. At the Fermi level it is so large that the named shells are a poor description. Most metals' empty p shells aren't projected on, so their neighbours' counts and shares take in part of that weight."]}, "run_times": {"this_property": ["Our DFT code, r²SCAN single point with density of states (9 atoms, 432 k-points, 2,200-point k-mesh for the density of states): 13 s on 16 vCPUs (AMD EPYC)."]}}